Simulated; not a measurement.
{"formula": "NbAu2Zn", "space_group": "P4/mmm", "property": "relaxed structure and formation energy", "method": {"name": "r²SCAN", "program": "our DFT code", "known_error": "On alloys and other crystals with few anions or none in our tests, it missed measured formation enthalpies by 0.05 eV per atom and volumes by 1.5% on average. Its competing phases and elements may have used any of our builds. Put on one zero, their energies agreed within 0.13 meV per atom in nine of ten, but about one magnetic run in fifty ended in another state."}, "notes": ["A learned potential took the relaxation's first steps, and DFT finished it. No distortion of lower symmetry was looked for, except any that an order of spins or orbitals brings, so the crystal may be unstable against one.", "The values with spin–orbit coupling rest on a further run, with no atom moved. All the others leave it out. In our tests on six compounds, our DFT code and VASP differed by 0.01 eV per atom on average in the coupling's effect on the formation energy.", "The hull is built from a list of measured and predicted phases of these elements, in the same method. Most of those were relaxed by a learned potential and then loosely by DFT, which in a few left the potential's cell as it was.", "In our tests the cohesive energies of 22 transition metals missed by 0.4 eV per atom on average, and a compound carries its elements' errors in proportion.", "The states at the Fermi level are averaged over about 0.1 eV.", "The formation energy is relative to bcc Nb, fcc Au and hcp Zn.", "Our list of phases has no other structure of this formula, so none was compared."], "structure": {"cell": {"a": 2.942, "c": 7.629}, "sites": [["Nb", "1a", 0, 0, 0], ["Au", "2h", 0.5, 0.5, 0.2653], ["Zn", "1b", 0, 0, 0.5]], "relaxed_in": "r²SCAN", "before_relaxation": {"source": "a calculated one from the Alexandria database", "space_group": "P4/mmm", "cell": {"a": 2.966, "c": 7.754}, "sites": [["Nb", "1a", 0, 0, 0], ["Au", "2h", 0.5, 0.5, 0.2623], ["Zn", "1b", 0, 0, 0.5]]}}, "values": {"formation_energy_eV_per_atom": -0.193, "energy_above_hull_meV_per_atom": 15, "cohesive_energy_eV_per_atom": 3.88, "band_gap_eV": 0.0, "states_at_fermi_level_per_eV_per_atom": 0.63, "unenhanced_sommerfeld_coefficient_mJ_per_K2_per_mol_of_atoms": 1.48, "density_g_per_cm3": 13.89, "volume_Å3_per_atom": 16.51, "magnetic_order": "none", "formation_energy_with_spin_orbit_eV_per_atom": -0.214, "band_gap_with_spin_orbit_eV": 0.0, "states_at_fermi_level_with_spin_orbit_per_eV_per_atom": 0.65, "dimensions_of_bonding": 3, "is_polar": false, "nearest_neighbours_Å": {"Au–Zn": 2.74, "Nb–Au": 2.9}, "neighbours": {"Nb": "8 Au at 2.90 Å and 4 Nb at 2.94 Å [cuboctahedron]", "Au": "4 Zn at 2.74 Å, 4 Nb at 2.90 Å and 4 Au at 2.94 Å [cuboctahedron]", "Zn": "8 Au at 2.74 Å and 4 Zn at 2.94 Å [cuboctahedron]"}, "shortest_distances_of_other_pairs_Å": {"Nb–Zn": 3.81}, "lowest_mixture_of_other_formulas": [{"formula": "AuZn", "space_group": "P2_13", "share_of_atoms": 0.5, "formation_energy_eV_per_atom": -0.232, "structure_is_by_analogy": true}, {"formula": "Nb3Au2", "space_group": "I4/mmm", "share_of_atoms": 0.312, "formation_energy_eV_per_atom": -0.193, "structure_is_from": "the Materials Project"}, {"formula": "NbAu2", "space_group": "P6/mmm", "share_of_atoms": 0.188, "formation_energy_eV_per_atom": -0.168, "structure_is_from": "the Materials Project"}], "energy_above_that_mixture_meV_per_atom": 15}, "notes_on_the_results": {"notes": ["The AuZn in the mixture lies 10 meV per atom below a measured form, which is in space group Pm-3m (COD 1510322).", "No lower state came from starting with parallel or opposed spins. The first, coarse run had moments, which died in the relaxation."]}, "run_times": {"relaxation_and_ground_state": ["The learned potential PET-MAD, first guess at the structure, which DFT may not use (4 atoms): 9 s on 4 vCPUs (AMD EPYC).", "Our DFT code, r²SCAN single point, 10 runs: from 5 s (4 atoms, 576 k-points, light settings) to 17 s (8 atoms, 288 k-points, spin-polarised, light settings) on 4 vCPUs (AMD EPYC), summing to 1.7 min.", "Our DFT code, r²SCAN relaxation, 2 runs (4 atoms, 588 k-points, spin-polarised): 20 s (5 steps) and 22 s (6 steps) on 4 vCPUs (AMD EPYC).", "Our DFT code, r²SCAN relaxation (4 atoms, 3,072 k-points, 5 steps): 10 s on 16 vCPUs (AMD EPYC).", "Our DFT code, r²SCAN single point with band energies (4 atoms, 845 k-points, bands at 286 k-points): 10 s on 4 vCPUs (AMD EPYC).", "Our DFT code, r²SCAN single point with density of states (4 atoms, 2,000 k-points): 13 s on 4 vCPUs (AMD EPYC).", "Our DFT code, r²SCAN+SOC single point with density of states (4 atoms, 2,000 k-points): 15 s on 16 vCPUs (AMD EPYC).", "Together these used 19 vCPU-minutes."]}}